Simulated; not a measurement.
{"formula": "Li3PaZr2S6", "space_group": "C2/m", "property": "relaxed structure and formation energy", "method": {"name": "r²SCAN", "program": "dft", "known_error": "On compounds of Pa to Cm in our tests, with or without rVV10, it missed over 50 measured formation enthalpies by 0.07 to 0.08 eV per atom and 147 volumes by 2.2% on average. Its competing phases and elements may have used any of our builds. Put on one zero, their energies agreed within 0.13 meV per atom in nine of ten, but about one magnetic run in fifty ended in another state."}, "notes": ["A learned potential took the relaxation's first steps, and DFT finished it. No distortion of lower symmetry was looked for, except any that an order of spins or orbitals brings, so the crystal may be unstable against one.", "The values with spin–orbit coupling rest on a further run, with no atom moved and the spins started along c. All the others leave it out. With Pa to Cm we haven't tested the coupling's effect on the formation energy against measurement, and it can differ much between functionals and between programs.", "The hull is built from a list of measured and predicted phases of these elements, in the same method. Most of those were relaxed by a learned potential and then loosely by DFT, which in a few left the potential's cell as it was.", "In our tests the cohesive energies of 22 transition metals missed by 0.4 eV per atom on average, and a compound carries its elements' errors in proportion.", "In our tests the cohesive energies of Th to Cm missed by up to 1 eV per atom.", "The states at the Fermi level are averaged over about 0.1 eV.", "A label such as Li1 counts that element's sites, in the structure's order.", "Our list of phases has no other structure of this formula, so none was compared.", "Few compounds of Pa have been made, so a missing competing phase is likelier than usual.", "A partly filled 5f shell has several states in r²SCAN, and a calculation can end in one that is up to 0.1 eV per atom above the lowest, with another gap and another ranking of the magnetic orders. In our tests, r²SCAN's volumes for metals with moments on uranium, plutonium or americium ran from 6% too small to 15% too large.", "Protactinium has no stable isotope, so this crystal is radioactive.", "DFT can miss strong correlation in the 5f bands of protactinium, so the real states at the Fermi level may be quite different.", "r²SCAN can give a metal moments that are too large, or that the real one lacks, and can choose the wrong order."], "caution": "Some of these results are doubtful; see the notes after them.", "values": {"formation_energy_eV_per_atom": -1.735, "energy_above_hull_meV_per_atom": 31, "cohesive_energy_eV_per_atom": 5.09, "band_gap_eV": 0.0, "states_at_fermi_level_per_eV_per_atom": 0.31, "unenhanced_sommerfeld_coefficient_mJ_per_K2_per_mol_of_atoms": 0.72, "density_g_per_cm3": 4.66, "volume_Å3_per_atom": 18.62, "magnetic_order": "antiferromagnetic", "kind_of_order_is_decided_in_this_method": true, "net_moment_μB_per_formula_unit": 0.0, "formation_energy_with_spin_orbit_eV_per_atom": -1.737, "band_gap_with_spin_orbit_eV": 0.0, "states_at_fermi_level_with_spin_orbit_per_eV_per_atom": 0.35, "dimensions_of_bonding": 3, "is_polar": false, "nearest_neighbours_Å": {"Li–S": 2.59, "Zr–S": 2.63, "Pa–S": 2.7}, "neighbours": {"Li1": "6 S (2 at 2.60 and 4 at 2.66 Å) [LiS₆ octahedron]", "Li2": "6 S (2 at 2.59, 2 at 2.66 and 2 at 2.68 Å) [LiS₆ octahedron]", "Pa": "6 S (2 at 2.70 and 4 at 2.71 Å) [PaS₆ octahedron]", "Zr": "6 S (2 at 2.63, 2 at 2.64 and 2 at 2.65 Å) [ZrS₆ octahedron, angles 87 to 95°]", "S1": "3 Li (1 at 2.60 and 2 at 2.68 Å), 2 Zr at 2.65 Å and 1 Pa at 2.70 Å", "S2": "3 Li (1 at 2.59 and 2 at 2.66 Å), 2 Zr at 2.63 and 2.64 Å and 1 Pa at 2.71 Å"}, "shortest_distances_of_other_pairs_Å": {"Pa–Zr": 3.66, "Zr–Zr": 3.67, "Li–Li": 3.67, "Li–Zr": 3.79, "Li–Pa": 3.81}, "lowest_mixture_of_other_formulas": [{"formula": "LiZrS2", "space_group": "P6_3/mmc", "share_of_atoms": 0.667, "formation_energy_eV_per_atom": -1.772, "structure_is_from": "Alexandria"}, {"formula": "Pa2S3", "space_group": "Pnma", "share_of_atoms": 0.208, "formation_energy_eV_per_atom": -1.901, "structure_is_by_analogy": true}, {"formula": "Li2S", "space_group": "Fm-3m", "share_of_atoms": 0.125, "formation_energy_eV_per_atom": -1.511, "structure_is_from": "the Materials Project"}], "energy_above_that_mixture_meV_per_atom": 31}, "structure": {"cell": {"a": 6.39, "b": 11.061, "c": 6.668, "beta": 108.53}, "sites": [["Li", "2a", 0, 0, 0], ["Li", "4g", 0, 0.3321, 0], ["Pa", "2d", 0, 0.5, 0.5], ["Zr", "4h", 0, 0.1688, 0.5], ["S", "4i", 0.2416, 0, 0.7517], ["S", "8j", 0.2444, 0.1706, 0.2465]], "relaxed_in": "r²SCAN", "before_relaxation": {"source": "a calculated one from the Alexandria database", "space_group": "C2/m", "cell": {"a": 6.352, "b": 11.004, "c": 6.702, "beta": 108.4}, "sites": [["Li", "2a", 0, 0, 0], ["Li", "4g", 0, 0.3324, 0], ["Pa", "2d", 0, 0.5, 0.5], ["Zr", "4h", 0, 0.1665, 0.5], ["S", "4i", 0.246, 0, 0.7545], ["S", "8j", 0.2459, 0.1695, 0.2457]]}}, "notes_on_the_results": {"notes": ["Through its 6 S, each Li shares edges with 6 Li, 2 Pa and 4 Zr, and corners with 2 Pa and 4 Zr. Through its 6 S, Pa shares edges with 6 Li and 6 Zr, and corners with 6 Li. Through its 6 S, Zr shares edges with 6 Li, 3 Pa and 3 Zr, and corners with 6 Li.", "The formation energy is relative to bcc Li, tetragonal Pa, ω-Zr (lower in r²SCAN than its usual form) and orthorhombic S₈.", "The moments on protactinium are the spins alone, without the orbital moment, which opposes the spin and is usually as large or larger. The real moments on protactinium, and their order, may be quite different, and in many such metals they vanish.", "In its magnetic order, a distortion shifts atoms by up to 0.05 Å, which is averaged out in the structure that is given. Before that averaging, Zr has 6 S (2 at 2.62, 2 at 2.64 and 2 at 2.66 Å)."]}, "run_times": {"relaxation_and_ground_state": ["The learned potential PET-MAD, first guess at the structure, which DFT may not use (12 atoms): 16 s on 4 vCPUs (AMD EPYC).", "r²SCAN single point, 3 runs (12 atoms): from 14 s to 23 s (both of those: 160 k-points, light settings) on 4 vCPUs (Intel Xeon), summing to 60 s.", "r²SCAN single point, 24 runs: from 8 s (12 atoms, 160 k-points, spin-polarised, light settings) to 1.9 min (24 atoms, 256 k-points, spin-polarised) on 16 vCPUs, summing to 10 min.", "r²SCAN relaxation, 4 runs: from 8 s (12 atoms, 192 k-points, spin-polarised, 2 steps) to 1.7 min (24 atoms, 108 k-points, spin-polarised, 7 steps) on 16 vCPUs, summing to 2.5 min.", "r²SCAN single point with band energies (24 atoms, 256 k-points, bands at 304 k-points, spin-polarised): 2.2 min on 16 vCPUs (Intel Xeon).", "r²SCAN single point with density of states (24 atoms, 60 k-points, 480-point k-mesh for the density of states, spin-polarised): 71 s on 16 vCPUs (Intel Xeon).", "r²SCAN+SOC single point with density of states (24 atoms, 60 k-points, 480-point k-mesh for the density of states): 4.3 min on 16 vCPUs (Intel Xeon).", "Together these used 5.6 vCPU-hours."]}}